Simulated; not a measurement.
{"formula": "FeAgZn4", "space_group": "P4/mmm", "property": "plasma frequency and Fermi velocity", "method": {"name": "r²SCAN", "program": "The DFT code and BoltzTraP2 26.3.1", "known_error": "In our tests on 28 metals, its plasma frequencies missed the measured ones by 13% in the median and were mostly too high, most of all in the magnets Fe and FeSn, at 1.7 and 2.6 times the measured."}, "notes": ["BoltzTraP2 interpolated the bands from 588 irreducible k-points. The sums over the Fermi surface are at 300 K, without spin–orbit coupling. The plasma frequency is Drude's, unscreened. All electrons are taken to have one mean free path λ, which isn't calculated. Correlations that make electrons heavier are left out.", "These are the figures of the magnetic order that is given, and can change much with that order.", "The remaining notes are on the crystal's structure and ground state.", "r²SCAN puts the magnetic metals Cr, Fe and Co too low in energy beside many of their compounds, so one that has been made can seem unstable, most of all where that element is among its competing phases.", "r²SCAN can give a metal moments that are too large, or that the real one lacks, and can choose the wrong order."], "caution": "The crystal's structure or ground state is in some doubt; see the notes after the results.", "structure": {"cell": {"a": 2.726, "c": 11.372}, "sites": [["Fe", "1a", 0, 0, 0], ["Ag", "1d", 0.5, 0.5, 0.5], ["Zn", "2g", 0, 0, 0.3202], ["Zn", "2h", 0.5, 0.5, 0.1563]], "relaxed_in": "r²SCAN", "starting_structure": "a calculated one from the Alexandria database"}, "values": {"plasma_frequency_eV": 7.19, "rms_fermi_velocity_1e5_m_per_s": 10.0, "resistivity_times_mean_free_path_1e-16_ohm_m2": 10.9, "lowest_plasma_frequency_eV": 7.06, "highest_plasma_frequency_eV": 7.25, "resistivity_times_mean_free_path_along_best_axis_1e-16_ohm_m2": 10.5, "resistivity_times_mean_free_path_along_worst_axis_1e-16_ohm_m2": 11.6, "spin_polarisation_of_current_percent": 57}, "ground_state": {"method": "r²SCAN", "program": "dft", "energy_above_hull_meV_per_atom": 41, "magnetic_order": "ferromagnetic", "kind_of_order_is_decided_in_this_method": false}, "notes_on_the_results": {"notes": ["The plasma frequency is 7.25 eV in the ab plane and 7.06 along c, with a root mean square of 7.19.", "The resistivity times λ is 10.5 × 10⁻¹⁶ Ω m² in the ab plane and 11.6 along c, with a harmonic mean of 10.9.", "The mean plasma frequency is 6.36 eV for the majority spin and 3.35 eV for the minority spin, which add in squares. In these sums the two spins have 0.11 and 0.16 states per eV and atom, with root-mean-square velocities of 13.8 and 6.08 × 10⁵ m/s. With one relaxation time, the current's spin polarisation is 57%, in favour of the majority spin.", "The remaining notes are on the crystal's structure and ground state.", "The magnetic order is undecided, since the lowest states are too close to rank with confidence."]}, "run_times": {"this_property": ["r²SCAN single point with band energies, 6 runs (6 atoms, 1,296 k-points, spin-polarised): from 12 s (bands at 98 k-points) to 21 s (bands at 320 k-points) on 16 vCPUs (AMD EPYC), summing to 98 s.", "BoltzTraP2, band interpolation and Boltzmann transport, 3 runs (6 atoms, 12 bands): from 22 s (225 irreducible k-points) to 28 s (588 irreducible k-points) on 4 vCPUs (AMD EPYC), summing to 73 s.", "Together these used 31 vCPU-minutes."]}}